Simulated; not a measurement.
{"formula": "Ba3ZrIr2O9", "space_group": "P6_3/mmc", "property": "phonon spectrum", "method": {"name": "harmonic phonons by finite displacements in r²SCAN", "program": "The DFT code for the forces and phonopy 4.13 for the interpolation, with our own scripts for the force constants and sums", "known_error": "In our tests on crystals that r²SCAN makes metals without moments, the entropy at 298 K was typically 2% from the measured one and at worst 13% too low (13 crystals), the highest optical frequency at Γ, without any longitudinal shift, typically 4% and at worst 14% (14), and the zone's boundary wasn't tested."}, "notes": ["The force constants are from frozen waves at 4 distinct wavevectors, on a superlattice that is at least 11 Å across.", "The electrons are smeared by 0.15 eV, which weakens any anomaly that comes from the Fermi surface.", "The sums over the modes are given whether or not the crystal survives to each temperature, and leave out anharmonicity, thermal expansion and the electrons' part.", "The k-points can move a metal's low modes far: in our tests a denser mesh raised one by half in one metal, and made a large imaginary one real in another.", "An instability that the Fermi surface causes between the calculated wavevectors could be missed, as could a weak one to a uniform strain.", "The Debye temperature is that of a Debye spectrum with the same mean frequency, and can lie far from the usual one, which rests on the sound waves.", "The dispersion's lines are in the reciprocal axes of the conventional cell, and run from Γ up to the wave that doubles the primitive cell. A point with * is interpolated, which is least sure for the lowest branches, and can make a real mode imaginary.", "The values leave out spin–orbit coupling.", "The remaining notes are on the crystal's structure and ground state.", "The ground state's two gaps alone don't show whether spin–orbit coupling has inverted the bands."], "caution": "Some of these results are doubtful; see the notes after them.", "values": {"has_imaginary_modes": false, "highest_frequency_cm-1": 787, "optical_frequencies_at_gamma_cm-1": [60, 60, 66, 66, 89, 89, 91, 91, 92, 97, 97, 98, 104, 110, 110, 113, 117, 117, 117, 117, 118, 118, 123, 130, 130, 133, 154, 154, 175, 178, 190, 190, 214, 230, 230, 241, 248, 248, 248, 249, 249, 254, 254, 266, 281, 286, 286, 308, 308, 311, 311, 325, 336, 338, 340, 340, 355, 355, 358, 358, 371, 381, 389, 435, 435, 438, 438, 466, 492, 552, 552, 576, 576, 595, 595, 603, 620, 622, 622, 635, 639, 639, 644, 644, 656, 784, 787], "frequencies_at_zone_boundary_cm-1": {"A": [33, 33, 33, 33, 64, 64, 81, 81, 81, 81, 95, 95, 99, 99, 106, 106, 106, 106, 114, 114, 114, 114, 116, 116, 126, 126, 126, 126, 145, 145, 171, 171, 171, 171, 209, 209, 243, 243, 243, 243, 245, 245, 251, 251, 251, 251, 268, 268, 292, 292, 292, 292, 330, 330, 330, 330, 332, 332, 357, 357, 357, 357, 358, 358, 385, 385, 436, 436, 436, 436, 482, 482, 561, 561, 561, 561, 611, 611, 611, 611, 615, 615, 642, 642, 642, 642, 642, 642, 786, 786], "M": [73, 75, 75, 76, 78, 81, 86, 92, 92, 93, 96, 96, 97, 97, 101, 105, 110, 111, 112, 119, 121, 125, 130, 131, 135, 140, 148, 151, 169, 183, 199, 201, 203, 208, 212, 214, 218, 220, 234, 235, 248, 254, 260, 269, 273, 278, 284, 292, 297, 298, 307, 321, 321, 322, 326, 327, 332, 336, 355, 358, 364, 368, 371, 381, 387, 390, 436, 438, 439, 453, 463, 465, 555, 569, 574, 576, 582, 589, 595, 603, 618, 628, 640, 646, 650, 659, 669, 679, 768, 773], "L": [74, 74, 76, 76, 78, 78, 88, 88, 92, 92, 96, 96, 97, 97, 104, 104, 108, 108, 114, 114, 128, 128, 132, 132, 133, 133, 157, 157, 167, 167, 200, 200, 206, 206, 211, 211, 228, 228, 229, 229, 251, 251, 271, 271, 272, 272, 286, 286, 297, 297, 315, 315, 318, 318, 330, 330, 334, 334, 359, 359, 364, 364, 376, 376, 388, 388, 437, 437, 447, 447, 463, 463, 562, 562, 575, 575, 582, 582, 608, 608, 615, 615, 644, 644, 656, 656, 675, 675, 771, 771]}, "dispersion_cm-1": {"(ζ, 0, 0)": {"ζ = 0": [0, 0, 0, 60, 60, 66, 66, 89, 89, 91, 91, 92, 97, 97, 98, 104, 110, 110, 113, 117, 117, 117, 117, 118, 118, 123, 130, 130, 133, 154, 154, 175, 178, 190, 190, 214, 230, 230, 241, 248, 248, 248, 249, 249, 254, 254, 266, 281, 286, 286, 308, 308, 311, 311, 325, 336, 338, 340, 340, 355, 355, 358, 358, 371, 381, 389, 435, 435, 438, 438, 466, 492, 552, 552, 576, 576, 595, 595, 603, 620, 622, 622, 635, 639, 639, 644, 644, 656, 784, 787], "ζ = 1/4*": [47, 51, 73, 74, 75, 75, 79, 87, 89, 94, 97, 97, 99, 100, 102, 104, 105, 109, 115, 116, 116, 120, 122, 124, 132, 134, 136, 140, 147, 158, 179, 191, 193, 206, 210, 210, 216, 223, 233, 238, 249, 254, 259, 264, 266, 272, 273, 278, 287, 294, 302, 308, 324, 326, 328, 330, 338, 346, 348, 354, 359, 360, 366, 376, 379, 388, 436, 437, 438, 443, 464, 482, 554, 570, 574, 587, 595, 595, 597, 600, 610, 620, 625, 640, 643, 645, 670, 674, 776, 781], "ζ = 1/2": [73, 75, 75, 76, 78, 81, 86, 92, 92, 93, 96, 96, 97, 97, 101, 105, 110, 111, 112, 119, 121, 125, 130, 131, 135, 140, 148, 151, 169, 183, 199, 201, 203, 208, 212, 214, 218, 220, 234, 235, 248, 254, 260, 269, 273, 278, 284, 292, 297, 298, 307, 321, 321, 322, 326, 327, 332, 336, 355, 358, 364, 368, 371, 381, 387, 390, 436, 438, 439, 453, 463, 465, 555, 569, 574, 576, 582, 589, 595, 603, 618, 628, 640, 646, 650, 659, 669, 679, 768, 773]}, "(ζ, ζ, 0)": {"ζ = 0": [0, 0, 0, 60, 60, 66, 66, 89, 89, 91, 91, 92, 97, 97, 98, 104, 110, 110, 113, 117, 117, 117, 117, 118, 118, 123, 130, 130, 133, 154, 154, 175, 178, 190, 190, 214, 230, 230, 241, 248, 248, 248, 249, 249, 254, 254, 266, 281, 286, 286, 308, 308, 311, 311, 325, 336, 338, 340, 340, 355, 355, 358, 358, 371, 381, 389, 435, 435, 438, 438, 466, 492, 552, 552, 576, 576, 595, 595, 603, 620, 622, 622, 635, 639, 639, 644, 644, 656, 784, 787], "ζ = 1/3*": [73, 73, 77, 77, 81, 81, 88, 93, 94, 95, 95, 96, 101, 101, 106, 106, 110, 110, 112, 112, 119, 130, 134, 134, 143, 150, 150, 160, 181, 181, 196, 196, 205, 205, 211, 211, 224, 224, 234, 234, 248, 251, 251, 260, 288, 288, 292, 302, 302, 310, 311, 311, 311, 314, 331, 331, 331, 340, 359, 360, 360, 367, 381, 381, 383, 383, 433, 444, 446, 446, 459, 459, 561, 573, 573, 582, 582, 586, 599, 599, 613, 626, 626, 629, 669, 669, 678, 678, 768, 773], "ζ = 1/2": [73, 75, 75, 76, 78, 81, 86, 92, 92, 93, 96, 96, 97, 97, 101, 105, 110, 111, 112, 119, 121, 125, 130, 131, 135, 140, 148, 151, 169, 183, 199, 201, 203, 208, 212, 214, 218, 220, 234, 235, 248, 254, 260, 269, 273, 278, 284, 292, 297, 298, 307, 321, 321, 322, 326, 327, 332, 336, 355, 358, 364, 368, 371, 381, 387, 390, 436, 438, 439, 453, 463, 465, 555, 569, 574, 576, 582, 589, 595, 603, 618, 628, 640, 646, 650, 659, 669, 679, 768, 773]}, "(0, 0, ζ)": {"ζ = 0": [0, 0, 0, 60, 60, 66, 66, 89, 89, 91, 91, 92, 97, 97, 98, 104, 110, 110, 113, 117, 117, 117, 117, 118, 118, 123, 130, 130, 133, 154, 154, 175, 178, 190, 190, 214, 230, 230, 241, 248, 248, 248, 249, 249, 254, 254, 266, 281, 286, 286, 308, 308, 311, 311, 325, 336, 338, 340, 340, 355, 355, 358, 358, 371, 381, 389, 435, 435, 438, 438, 466, 492, 552, 552, 576, 576, 595, 595, 603, 620, 622, 622, 635, 639, 639, 644, 644, 656, 784, 787], "ζ = 1/4*": [16, 16, 34, 49, 49, 74, 74, 83, 87, 87, 91, 94, 98, 101, 101, 109, 109, 109, 109, 115, 115, 115, 115, 121, 121, 124, 129, 129, 129, 159, 159, 165, 184, 184, 188, 226, 229, 235, 235, 247, 247, 250, 250, 253, 253, 257, 260, 277, 287, 287, 299, 299, 320, 320, 328, 336, 337, 337, 344, 356, 356, 358, 358, 368, 382, 388, 435, 435, 437, 437, 471, 490, 555, 555, 570, 570, 601, 601, 607, 618, 618, 619, 636, 640, 640, 644, 644, 651, 784, 787], "ζ = 1/2": [33, 33, 33, 33, 64, 64, 81, 81, 81, 81, 95, 95, 99, 99, 106, 106, 106, 106, 114, 114, 114, 114, 116, 116, 126, 126, 126, 126, 145, 145, 171, 171, 171, 171, 209, 209, 243, 243, 243, 243, 245, 245, 251, 251, 251, 251, 268, 268, 292, 292, 292, 292, 330, 330, 330, 330, 332, 332, 357, 357, 357, 357, 358, 358, 385, 385, 436, 436, 436, 436, 482, 482, 561, 561, 561, 561, 611, 611, 611, 611, 615, 615, 642, 642, 642, 642, 642, 642, 786, 786]}}, "density_of_states": {"bin_width_cm-1": 40, "percent_of_modes": [0, 6, 17, 8, 5, 8, 8, 7, 9, 6, 3, 4, 0, 1, 6, 6, 5, 0, 0, 2]}, "mean_frequency_cm-1": 307, "mean_frequency_by_element_cm-1": {"Ba": 100, "Zr": 230, "Ir": 201, "O": 409}, "debye_temperature_of_the_mean_frequency_K": 590, "widest_gap_cm-1": 89, "branch_groups": [{"branches": 66, "range_cm-1": [0, 390], "kinetic_energy_percent": {"O": 47, "Ba": 27, "Ir": 17}}, {"branches": 6, "range_cm-1": [433, 492], "kinetic_energy_percent": {"O": 91}}, {"branches": 16, "range_cm-1": [552, 679], "kinetic_energy_percent": {"O": 96}}, {"branches": 2, "range_cm-1": [768, 787], "kinetic_energy_percent": {"O": 99}}], "zero_point_energy_meV_per_atom": 57.2, "vibrational_free_energy_meV_per_atom": {"50 K": 57, "100 K": 55, "200 K": 42, "298 K": 22, "600 K": -78, "1000 K": -267}, "vibrational_entropy_J_per_K_mol_atoms": {"50 K": 2.0, "100 K": 6.9, "200 K": 16.2, "298 K": 23.6, "600 K": 39.1, "1000 K": 51.3}, "isochoric_heat_capacity_J_per_K_mol_atoms": {"50 K": 4.4, "100 K": 10.0, "200 K": 16.8, "298 K": 20.2, "600 K": 23.5, "1000 K": 24.4}, "isochoric_specific_heat_at_298_K_J_per_g_K": 0.293, "mean_on_site_force_constant_N_per_m": {"Ba": 89, "Zr": 319, "Ir": 654, "O": 187}, "rms_displacement_along_one_axis_at_298_K_Å": {"Ba": 0.081, "Zr": 0.055, "Ir": 0.05, "O": 0.083}, "rms_displacement_along_one_axis_at_0_K_Å": {"Ba": 0.036, "Zr": 0.031, "Ir": 0.025, "O": 0.057}, "rms_displacement_by_axis_at_298_K_Å": {"Ba": {"c": 0.085, "perpendicular to c": 0.079}, "Zr": {"c": 0.054, "perpendicular to c": 0.056}, "Ir": {"c": 0.048, "perpendicular to c": 0.052}, "O": {"c": 0.082, "perpendicular to c": 0.084}}}, "structure": {"cell": {"a": 5.81, "c": 14.306}, "sites": [["Ba", "2b", 0, 0, 0.25], ["Ba", "4f", "1/3", "2/3", 0.0939], ["Zr", "2a", 0, 0, 0], ["Ir", "4f", "1/3", "2/3", 0.664], ["O", "6h", 0.506, 0.012, 0.25], ["O", "12k", 0.1703, 0.3406, 0.583]], "relaxed_in": "r²SCAN", "starting_structure": "a calculated one from the Materials Project"}, "ground_state": {"method": "r²SCAN", "program": "dft", "energy_above_hull_meV_per_atom": 0, "magnetic_order": "none"}, "notes_on_the_results": {"notes": ["The zone's boundary is listed only where a wave doubles the cell. The softest mode there has 42% of its kinetic energy on Ba, 34% on Ir and 15% on O, and moves the atoms mostly perpendicular to c.", "It's calculated as a metal, without LO–TO splitting, so if the real crystal has a gap, the top of each band of modes may be too low.", "The remaining notes are on the crystal's structure and ground state.", "The ground state's bands, in r²SCAN, touch or overlap only slightly, and that functional can close a real gap."]}, "run_times": {"this_property": ["r²SCAN single point, 50 runs: from 20 s (30 atoms, 192 k-points) to 2.3 min (60 atoms, 96 k-points) on 16 vCPUs (AMD EPYC), summing to 80 min.", "phonopy, phonon spectrum and thermal properties from given force constants (30 atoms): 2 s on 4 vCPUs (AMD EPYC).", "phonopy, phonon density of states from given force constants (30 atoms): 2 s on 4 vCPUs (AMD EPYC).", "phonopy, phonon dispersion from given force constants (30 atoms): 3 s on 4 vCPUs (AMD EPYC).", "Together these used 21 vCPU-hours."]}}